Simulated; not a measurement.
{"formula": "MgZnRhO4", "space_group": "Imma", "property": "a calculation that gave no result", "of": {"calculation": "magnetocrystalline anisotropy", "settings": {"functional": "r2SCAN", "self-consistent": false}}, "method": {"name": "magnetocrystalline anisotropy, for the crystal as relaxed in r²SCAN", "program": "dft"}, "notes": ["The remaining notes are on the crystal's structure and ground state.", "Without a U, r²SCAN can turn an insulating oxide or halide with moments into a metal.", "r²SCAN can give a metal moments that are too large, or that the real one lacks, and can choose the wrong order."], "caution": "The crystal's structure or ground state is in some doubt; see the notes after the results.", "structure": {"cell": {"a": 5.886, "b": 6.082, "c": 8.403}, "sites": [["Mg", "4c", 0.25, 0.25, 0.25], ["Zn", "4e", 0, 0.25, 0.6413], ["Rh", "4a", 0, 0, 0], ["O", "8h", 0, 0.0172, 0.2339], ["O", "8i", 0.2278, 0.25, 0.0025]], "relaxed_in": "r²SCAN", "starting_structure": "a calculated one from the Alexandria database"}, "ground_state": {"method": "r²SCAN", "program": "dft", "energy_above_hull_meV_per_atom": 15, "magnetic_order": "antiferromagnetic", "kind_of_order_is_decided_in_this_method": false}, "notes_on_the_results": {"notes": ["The anisotropy is not settled, since the spins' response to spin–orbit coupling could not be solved.", "The remaining notes are on the crystal's structure and ground state.", "The magnetic order is undecided, since the lowest states are too close to rank with confidence.", "The ground state leaves out spin–orbit coupling, which is strong on Rh, and can change or remove the moments, and with them the order and any gap."]}, "run_times": {"this_calculation": ["r²SCAN single point with force-theorem magnetic anisotropy, stopped by an error (14 atoms, 7×7×7 k-mesh, spin-polarised): 50 s on 16 vCPUs (AMD EPYC)."]}}